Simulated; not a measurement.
{"series": "The ions of GeMe₄₋ₙ(NH2)ₙ, in the gas", "what_changes": "the number of Me ligands that NH2 replaces, n", "about": "These values are gathered from the members' own records, and the series may have further members that aren't given here. A pair of members is compared in the methods that have both. The methods disagree on it if two put it in opposite orders, each by more than any stated margin, and it's otherwise too close to tell if one is within that margin. Signs are counted likewise. A percentage is null where the mean size is within the margin. Agreement between methods doesn't show that they're right.", "quantities": [{"quantity": "the vertical ionisation energy, in eV", "methods_and_checks": ["Single points in PySCF, in a triple-zeta basis with diffuse functions (quadruple zeta for CCSD(T)), on ωB97X-D3(BJ) structures, with a shared spin–orbit shift and, unless the value is vertical, zero-point energy. A member may never have been made. The check that follows covers only the members that are marked as within it. On 58 measured vertical ionisation energies of main-group molecules (all closed-shell, and mostly halides, hydrides and organics), ωB97M-V is off by a mean of 0.14 eV (1.3%), which passes the limit of 3% that was set beforehand, as do its trends."], "members": [{"member": "GeMe4", "ωB97M-V": 10.07, "PBE0-D3(BJ)": 9.83, "r²SCAN-D4": 9.64, "B2GP-PLYP-D3(BJ)": 10.06, "CCSD(T)": 10.24}, {"member": "GeMe3(NH2)", "ωB97M-V": 9.1, "PBE0-D3(BJ)": 8.83, "r²SCAN-D4": 8.68, "B2GP-PLYP-D3(BJ)": 9.1, "CCSD(T)": 9.16}, {"member": "GeMe2(NH2)2", "ωB97M-V": 8.92, "PBE0-D3(BJ)": 8.56, "r²SCAN-D4": 8.37, "B2GP-PLYP-D3(BJ)": 8.81, "CCSD(T)": 8.93}, {"member": "GeMe(NH2)3", "ωB97M-V": 9.1, "PBE0-D3(BJ)": 8.73, "r²SCAN-D4": 8.44, "B2GP-PLYP-D3(BJ)": 8.99, "CCSD(T)": 9.12}, {"member": "Ge(NH2)4", "ωB97M-V": 9.28, "PBE0-D3(BJ)": 8.78, "r²SCAN-D4": 8.42, "B2GP-PLYP-D3(BJ)": 9.07, "CCSD(T)": 9.33}], "agreement": {"margin": 0.05, "all methods": {"on_each_member's_sign": {"agree": 5, "disagree": 0}, "on_each_pair's_order": {"agree": 6, "disagree": 1, "too_close_to_tell": 3}}, "PBE0-D3(BJ) against ωB97M-V": {"on_each_member's_sign": {"agree": 5, "disagree": 0}, "on_each_pair's_order": {"agree": 7, "disagree": 0, "too_close_to_tell": 3}, "mean_difference": -0.348, "mean_absolute_difference_as_percent_of_the_mean_size": 3.7, "mean_absolute_difference_in_changes_between_members_as_percent_of_their_mean_size": 25.0}, "r²SCAN-D4 against ωB97M-V": {"on_each_member's_sign": {"agree": 5, "disagree": 0}, "on_each_pair's_order": {"agree": 6, "disagree": 1, "too_close_to_tell": 3}, "mean_difference": -0.584, "mean_absolute_difference_as_percent_of_the_mean_size": 6.3, "mean_absolute_difference_in_changes_between_members_as_percent_of_their_mean_size": 44.8}, "B2GP-PLYP-D3(BJ) against ωB97M-V": {"on_each_member's_sign": {"agree": 5, "disagree": 0}, "on_each_pair's_order": {"agree": 8, "disagree": 0, "too_close_to_tell": 2}, "mean_difference": -0.088, "mean_absolute_difference_as_percent_of_the_mean_size": 0.9, "mean_absolute_difference_in_changes_between_members_as_percent_of_their_mean_size": 21.0}, "CCSD(T) against ωB97M-V": {"on_each_member's_sign": {"agree": 5, "disagree": 0}, "on_each_pair's_order": {"agree": 9, "disagree": 0, "too_close_to_tell": 1}, "mean_difference": 0.062, "mean_absolute_difference_as_percent_of_the_mean_size": 0.7, "mean_absolute_difference_in_changes_between_members_as_percent_of_their_mean_size": 14.5}}}, {"quantity": "the adiabatic ionisation energy, in eV", "methods_and_checks": ["Single points in PySCF, in a triple-zeta basis with diffuse functions (quadruple zeta for CCSD(T)), on ωB97X-D3(BJ) structures, with a shared spin–orbit shift and, unless the value is vertical, zero-point energy. A member may never have been made. Each ion has the lowest form that any start reached. Other isomers weren't searched for, and may lie lower. The check that follows covers only the members that are marked as within it. On 34 measured adiabatic ionisation energies of main-group molecules (mostly small hydrides, halides and alkyls, and none of Ga, In, Sn or Zn), ωB97M-V is off by a mean of 0.16 eV (1.6%), which passes the limit of 3% that was set beforehand, as do its trends."], "members": [{"member": "GeMe4", "ωB97M-V": 8.99, "PBE0-D3(BJ)": 8.87, "r²SCAN-D4": 8.77, "B2GP-PLYP-D3(BJ)": 8.97, "CCSD(T)": 9.11}, {"member": "GeMe3(NH2)", "ωB97M-V": 8.42, "PBE0-D3(BJ)": 8.25, "r²SCAN-D4": 8.17, "B2GP-PLYP-D3(BJ)": 8.4, "CCSD(T)": 8.51}, {"member": "GeMe2(NH2)2", "ωB97M-V": 8.23, "PBE0-D3(BJ)": 7.97, "r²SCAN-D4": 7.84, "B2GP-PLYP-D3(BJ)": 8.18, "CCSD(T)": 8.33}, {"member": "GeMe(NH2)3", "ωB97M-V": 8.37, "PBE0-D3(BJ)": 8.11, "r²SCAN-D4": 7.99, "B2GP-PLYP-D3(BJ)": 8.32, "CCSD(T)": 8.48}, {"member": "Ge(NH2)4", "ωB97M-V": 8.58, "PBE0-D3(BJ)": 8.32, "r²SCAN-D4": 8.19, "B2GP-PLYP-D3(BJ)": 8.53, "CCSD(T)": 8.69}], "agreement": {"margin": 0.05, "all methods": {"on_each_member's_sign": {"agree": 5, "disagree": 0}, "on_each_pair's_order": {"agree": 8, "disagree": 0, "too_close_to_tell": 2}}, "PBE0-D3(BJ) against ωB97M-V": {"on_each_member's_sign": {"agree": 5, "disagree": 0}, "on_each_pair's_order": {"agree": 9, "disagree": 0, "too_close_to_tell": 1}, "mean_difference": -0.214, "mean_absolute_difference_as_percent_of_the_mean_size": 2.5, "mean_absolute_difference_in_changes_between_members_as_percent_of_their_mean_size": 21.4}, "r²SCAN-D4 against ωB97M-V": {"on_each_member's_sign": {"agree": 5, "disagree": 0}, "on_each_pair's_order": {"agree": 8, "disagree": 0, "too_close_to_tell": 2}, "mean_difference": -0.326, "mean_absolute_difference_as_percent_of_the_mean_size": 3.8, "mean_absolute_difference_in_changes_between_members_as_percent_of_their_mean_size": 27.7}, "B2GP-PLYP-D3(BJ) against ωB97M-V": {"on_each_member's_sign": {"agree": 5, "disagree": 0}, "on_each_pair's_order": {"agree": 9, "disagree": 0, "too_close_to_tell": 1}, "mean_difference": -0.038, "mean_absolute_difference_as_percent_of_the_mean_size": 0.4, "mean_absolute_difference_in_changes_between_members_as_percent_of_their_mean_size": 5.2}, "CCSD(T) against ωB97M-V": {"on_each_member's_sign": {"agree": 5, "disagree": 0}, "on_each_pair's_order": {"agree": 9, "disagree": 0, "too_close_to_tell": 1}, "mean_difference": 0.106, "mean_absolute_difference_as_percent_of_the_mean_size": 1.2, "mean_absolute_difference_in_changes_between_members_as_percent_of_their_mean_size": 4.0}}}, {"quantity": "the peak of the total cross section for ionisation by electrons, in Å²", "methods_and_checks": ["The binary-encounter-Bethe (BEB) model, on PySCF's Hartree–Fock orbitals with its threshold moved to DFT's ionisation energy, or on G₀W₀'s levels from ωB97X-D3(BJ). Both have core potentials beyond Ne. On 13 measured peak cross sections of main-group molecules (etchants, CO2 and halides of Si, Ga, Ge and Sn), BEB on Hartree–Fock's levels is off by a mean of 1.54 Å² (20.6%), and it misses the limits that were set beforehand (20% in values, 50% in their differences, and 85% of those with the right sign). On those 13, BEB on G₀W₀'s levels is off by 22.7%, and misses the limits too. On 7 more (alcohols, oxides of nitrogen and C2H2), which are too few to judge, the two are off by 12.5% and 20.6%, or 16.1% and 19.5% with a rough value for SiMe4."], "members": [{"member": "GeMe4", "BEB on Hartree–Fock's levels": 15.8, "BEB on G₀W₀'s levels": 16.8}, {"member": "GeMe3(NH2)", "BEB on Hartree–Fock's levels": 14.8, "BEB on G₀W₀'s levels": 16.3}, {"member": "GeMe2(NH2)2", "BEB on Hartree–Fock's levels": 14.2, "BEB on G₀W₀'s levels": 15.7}, {"member": "GeMe(NH2)3", "BEB on Hartree–Fock's levels": 13.7, "BEB on G₀W₀'s levels": 15.2}, {"member": "Ge(NH2)4", "BEB on Hartree–Fock's levels": 13.4, "BEB on G₀W₀'s levels": 14.7}], "agreement": {"BEB on G₀W₀'s levels against BEB on Hartree–Fock's levels": {"on_each_member's_sign": {"agree": 5, "disagree": 0}, "on_each_pair's_order": {"agree": 10, "disagree": 0}, "mean_difference": 1.36, "mean_absolute_difference_as_percent_of_the_mean_size": 9.5, "mean_absolute_difference_in_changes_between_members_as_percent_of_their_mean_size": 20.3}}}, {"quantity": "the mean static electronic polarisability, in Å³", "methods_and_checks": ["ωB97M-V without its VV10 term, in PySCF, with all electrons in x2c-TZVPPall and diffuse functions. The polarisability is the electronic part alone, from the dipole in small static fields. The check that follows covers only the members that are marked as within it. On 16 measured polarisabilities (of hydrides, halides, three metallocenes and OsO4), ωB97M-V is off by a mean of 0.31 Å³ (3.6%), which passes the limit of 6% that was set beforehand, as do its trends."], "members": [{"member": "GeMe4", "ωB97M-V": 12.4}, {"member": "GeMe3(NH2)", "ωB97M-V": 11.8}, {"member": "GeMe2(NH2)2", "ωB97M-V": 11.1}, {"member": "GeMe(NH2)3", "ωB97M-V": 10.5}, {"member": "Ge(NH2)4", "ωB97M-V": 9.91}]}]}